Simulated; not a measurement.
{"formula": "Ag2ZnFeF7", "space_group": "Imma", "property": "effective masses", "method": {"name": "r²SCAN+U without spin–orbit coupling or phonons, as the bare bands' conductivity masses, averaged over each edge's carriers at 300 K", "program": "The DFT code and BoltzTraP2 26.3.1"}, "notes": ["A carrier's mass is the harmonic mean over directions.", "The distance to the next band is the least at one k-point, among the states within 0.1 eV of the edge.", "The moments are held in their order, which a real crystal may have lost at 300 K. Another order, even of nearly the same energy, can halve or double a heavy mass.", "Values are capped at 50 mₑ. A heavier mass is only rough, and the interpolation's noise can make it far too light.", "These masses can depend strongly on the U, and with the same U two codes differed by a quarter in one of our tests. Real carriers in such a crystal may hop as small polarons, which are left out.", "Coordinates of k are in the reciprocal axes of the conventional cell.", "The remaining notes are on the crystal's structure and ground state.", "In our tests on five chlorides and bromides, the gap in r²SCAN with a U was up to 1.5 eV too narrow. We have tested no fluoride, whose gap may be several eV too narrow.", "r²SCAN+U can choose the wrong magnetic order, or give one to a crystal that really has none."], "caution": "Some of these results are doubtful; see the notes after them.", "structure": {"cell": {"a": 7.467, "b": 10.398, "c": 7.572}, "sites": [["Ag", "4a", 0, 0, 0], ["Ag", "4c", 0.25, 0.25, 0.25], ["Zn", "4b", 0, 0, 0.5], ["Fe", "4d", 0.25, 0.25, 0.75], ["F", "4e", 0, 0.25, 0.8297], ["F", "8h", 0, 0.0965, 0.2723], ["F", "16j", 0.2012, 0.1205, 0.5759]], "relaxed_in": "r²SCAN+U (U = 2.5 eV on Fe)", "starting_structure": "a guess, made by putting other elements into another crystal's structure, and relaxing or resizing it with learned potentials"}, "values": {"electron_mass_mₑ": "over 50", "electron_masses_by_direction_mₑ": {"along a": "over 50", "along c": "over 50", "along b": "over 50"}, "electron_density_of_states_mass_mₑ": 44, "effective_density_of_conduction_states_at_300_K_per_cm3": 7.3e+21, "conduction_bottom_at": "zone-boundary point k = (0.5, 0, 0.5)", "distance_to_the_next_conduction_band_of_its_spin_eV": 0.0, "hole_mass_mₑ": 25, "hole_masses_by_direction_mₑ": {"along c": 23, "along a": 26, "along b": 26}, "hole_density_of_states_mass_mₑ": 23, "effective_density_of_valence_states_at_300_K_per_cm3": 2.7e+21, "valence_top_at": "near k = (0.61, 0, 0)", "distance_to_the_next_valence_band_of_its_spin_eV": 0.0}, "ground_state": {"method": "r²SCAN+U", "program": "dft", "energy_above_hull_meV_per_atom": 9, "magnetic_order": "antiferromagnetic"}, "notes_on_the_results": {"notes": ["The conduction band comes within 0.02 eV of its bottom at a point near k = (0.61, 0, 0) too.", "Electrons, whose edge lies at the zone-boundary point k = (0.5, 0, 0.5): 77 mₑ along a, 210 along c and 270 along b, with a harmonic mean of 140. Their band comes within 0.02 eV of that edge at a point near k = (0.61, 0, 0), where the gap counts as direct. Their density-of-states mass, with all bands and valleys, is 43.9 mₑ. At the edge's own wavevector, the next band of its spin lies 0.02 eV higher. Among the states within 0.1 eV of the edge, that vertical distance falls to zero.", "The gap of these bands, 1.54 eV, is well under HSE06's, 2.93, but HSE06 can overstate the gaps of such compounds, so either may be the nearer."], "on_the_method": {"known_error": "We have no test on magnets or on bands as narrow as its electrons' and holes', whose masses depend strongly on the functional and the U, and whose real carriers often hop as small polarons."}}, "run_times": {"this_property": ["r²SCAN+U single point with band energies, 6 runs (22 atoms, 5×5×5 k-mesh, spin-polarised): from 17 s (bands at 1 k-point) to 64 s (bands at 300 k-points) on 16 vCPUs (AMD EPYC), summing to 4.0 min.", "BoltzTraP2, band interpolation and Boltzmann transport (22 atoms, 14 bands, 338 irreducible k-points): 7 s on 4 vCPUs (AMD EPYC).", "Together these used 64 vCPU-minutes."]}}